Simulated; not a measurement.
{"formula": "NaFeCrF6", "space_group": "P321", "property": "Bader charges", "method": {"name": "r²SCAN+U (U = 2.5 eV on Fe and 1 eV on Cr), with Bader's analysis of the density", "program": "our DFT code", "known_error": "In our tests on over 100 crystals, our DFT code's and VASP's mean charges of an element differed by 0.01 e in the median, and by about 0.3 e at most, in perchlorates, where our DFT code's match a calculation with all the electrons."}, "notes": ["A Bader charge is not an oxidation state: in a salt it's usually smaller, and in an alloy it also counts how the atoms share the space.", "Our own script averages the atoms' charges, and gives any maximum of the density on a bond between two like atoms of a non-metal or metalloid to those atoms.", "The remaining notes are on the crystal's structure and ground state.", "In our tests on five chlorides and bromides, the gap in r²SCAN with a U was up to 1.5 eV too narrow. We have tested no fluoride, whose gap may be several eV too narrow.", "r²SCAN+U can choose the wrong magnetic order, or give one to a crystal that really has none."], "structure": {"cell": {"a": 8.948, "c": 4.876}, "sites": [["Na", "3e", 0.3676, 0, 0], ["Fe", "3f", 0.698, 0, 0.5], ["Cr", "1a", 0, 0, 0], ["Cr", "2d", "1/3", "2/3", 0.5038], ["F", "6g", 0.1024, 0.9016, 0.2297], ["F", "6g", 0.1274, 0.5887, 0.29], ["F", "6g", 0.2278, 0.459, 0.7171]], "relaxed_in": "r²SCAN+U (U = 2.5 eV on Fe and 1 eV on Cr)", "starting_structure": "a guess, made by putting other elements into another crystal's structure, and relaxing or resizing it with learned potentials"}, "values": {"mean_charges_e": {"Na": 0.91, "Fe": 1.62, "Cr": 2.06, "F": -0.76}, "mean_basin_volumes_Å3": {"Na": 8.0, "Fe": 9.9, "Cr": 7.5, "F": 14.5}}, "ground_state": {"method": "r²SCAN+U", "program": "our DFT code", "energy_above_hull_meV_per_atom": 1, "magnetic_order": "ferrimagnetic"}, "run_times": {"this_property": ["Our DFT code, r²SCAN+U single point with Bader charges (27 atoms, 144 k-points, spin-polarised): 36 s on 16 vCPUs (AMD EPYC)."]}}